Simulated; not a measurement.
{"formula": "CaTiF6", "space_group": "Fm-3m", "property": "infrared spectrum", "method": {"name": "r²SCAN, from the harmonic vibrations at Γ and the Born charges", "program": "dft", "known_error": "In our tests of r²SCAN on 200 measured infrared and Raman lines of 41 crystals, half of the frequencies were within 1.6% and nine in ten within 7%, soft ones worst, but no intensity was compared with a measurement."}, "notes": ["By symmetry, the optical modes are A1g + Eg + T2g, seen in Raman spectra alone; 3T1u, seen in infrared spectra alone; and T1g + T2u, seen in neither.", "The lines are at their harmonic, transverse frequencies, and a negative one is imaginary. Stability away from Γ wasn't calculated. Intensities are areas, averaged over directions and for a mole of the formula as it's written. A relative one has the largest as 100, and is null where symmetry forbids the line. Only the main shares of the kinetic energy are given. A line with no motion named may still stretch bonds.", "The remaining notes are on the crystal's structure and ground state.", "A measured crystal that otherwise matches it is reported with a distortion to a lower symmetry, which the calculated one lacks.", "The gap of a halide in r²SCAN is typically 25 to 35% too narrow, by our tests."], "caution": "Some of these results are doubtful; see the notes after them.", "values": {"infrared_active_lines": 3, "strongest_line_cm-1": 552, "its_intensity_km_per_mol": 2833, "total_intensity_km_per_mol": 3783, "highest_polar_longitudinal_frequency_cm-1": 703, "lines": [{"frequency_cm-1": -16, "symmetry": "T1g", "relative_intensity": null, "raman_active": false, "kinetic_energy": "F 100%", "motion": "turns TiF₆ groups"}, {"frequency_cm-1": 140, "symmetry": "T2u", "relative_intensity": null, "raman_active": false, "kinetic_energy": "F 100%", "motion": "bends TiF₆ groups"}, {"frequency_cm-1": 199, "symmetry": "T1u", "relative_intensity": 31, "raman_active": false, "kinetic_energy": "F 49%, Ca 48%"}, {"frequency_cm-1": 267, "symmetry": "T2g", "relative_intensity": null, "raman_active": true, "kinetic_energy": "F 100%", "motion": "bends TiF₆ groups"}, {"frequency_cm-1": 333, "symmetry": "T1u", "relative_intensity": 3, "raman_active": false, "kinetic_energy": "F 37%, Ca 32%, Ti 31%", "motion": "bends TiF₆ groups"}, {"frequency_cm-1": 490, "symmetry": "Eg", "relative_intensity": null, "raman_active": true, "kinetic_energy": "F 100%", "motion": "stretches Ti–F antisymmetrically"}, {"frequency_cm-1": 552, "symmetry": "T1u", "relative_intensity": 100, "raman_active": false, "kinetic_energy": "F 58%, Ti 42%", "motion": "stretches Ti–F antisymmetrically"}, {"frequency_cm-1": 654, "symmetry": "A1g", "relative_intensity": null, "raman_active": true, "kinetic_energy": "F 100%", "motion": "stretches Ti–F symmetrically"}]}, "structure": {"cell": {"a": 8.241}, "sites": [["Ca", "4a", 0, 0, 0], ["Ti", "4b", 0.5, 0.5, 0.5], ["F", "24e", 0.2731, 0, 0]], "relaxed_in": "r²SCAN", "starting_structure": "a measured one from the Crystallography Open Database"}, "ground_state": {"method": "r²SCAN", "program": "dft", "energy_above_hull_meV_per_atom": 0, "magnetic_order": "none"}, "notes_on_the_results": {"notes": ["The Born charges, as means over directions and each element's atoms, are 2.74 for Ca, 4.47 for Ti and −1.20 for F. A flat surface's strongest phonon polariton, at which the permittivity is −1, lies at 654 cm⁻¹.", "The lowest vibration at Γ, at 16i cm⁻¹, is too near zero to tell whether the crystal would distort.", "The remaining notes are on the crystal's structure and ground state.", "The crystal's relaxation began in space group R-3m with 8 atoms in the primitive cell, and ended within 0.03 Å of the higher symmetry of space group Fm-3m."]}, "run_times": {"this_property": ["r²SCAN DFPT Γ-point phonons, permittivity and Born charges with their ground state (8 atoms, 4×4×4 k-mesh): 1.8 min on 4 vCPUs (AMD EPYC)."]}}